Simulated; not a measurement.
{"formula": "CrSb", "space_group": "P6_3/mmc", "property": "electric field gradients and quadrupole couplings", "method": {"name": "r²SCAN", "program": "dft", "known_error": "In our tests on 74 crystals, none a known magnet or with a U, 83 quadrupole couplings lay typically 10% from the measured ones, but small ones can be far off, and in four salts with nearly degenerate d orbitals Fe's Mössbauer splittings were mostly 1.6 to 3 times too large."}, "notes": ["The gradients are for atoms at rest. Vzz is the tensor's principal value of largest size. A coupling is the size of eQVzz/h, for the isotope's tabulated quadrupole moment Q (Stone, IAEA, INDC(NDS)-0833, 2021).", "Spin–orbit coupling is left out, which can move the gradients at and beside Sb. In our tests it moved some heavy elements' by next to nothing, and Bi's in Bi₂Se₃ by over half.", "The gradients are those of the magnetic state, whose order, uneven filling of the orbitals or slight distortion can give a site a gradient or an asymmetry that the structure's symmetry forbids. Where it makes a site's atoms differ, the largest is given. An NQR line leaves out the hyperfine field of that order, which would split it.", "The remaining notes are on the crystal's structure and ground state.", "r²SCAN can give a metal moments that are too large, or that the real one lacks, and can choose the wrong order.", "r²SCAN's large moments on Cr made several metals' volumes over 5% too large in our tests."], "caution": "Some of these results are doubtful; see the notes after them.", "values": {"sites": {"Cr": {"Vzz_1e21_V_per_m2": -1.35, "asymmetry": 0.01, "isotope": "53Cr", "quadrupole_coupling_size_MHz": 4.9, "highest_NQR_line_MHz": 2.45}, "Sb": {"Vzz_1e21_V_per_m2": 7.11, "asymmetry": 0.01, "Vzz_axis": "along c", "isotope": "121Sb", "quadrupole_coupling_size_MHz": 93.3, "highest_NQR_line_MHz": 28.0}}}, "structure": {"cell": {"a": 4.173, "c": 5.531}, "sites": [["Cr", "2a", 0, 0, 0], ["Sb", "2c", "1/3", "2/3", 0.25]], "relaxed_in": "r²SCAN", "starting_structure": "a calculated one from the Open Quantum Materials Database"}, "ground_state": {"method": "r²SCAN", "program": "dft", "energy_above_hull_meV_per_atom": 0, "magnetic_order": "antiferromagnetic"}, "notes_on_the_results": {"notes": ["By Löwdin's projections, Sb's p orbital along the axis of Vzz holds 1.19 electrons, and the two across it 1.25 each on average. These counts move charge from anions to cations, so they compare only between sites with like neighbours, and to about 0.03 electron. In our tests an imbalance of under 0.2 electron followed the gradient poorly.", "At Cr, a coarser mesh of k-points may change the gradient by up to a quarter, or by 0.04 × 10²¹ V/m² where it is small.", "The remaining notes are on the crystal's structure and ground state.", "The crystal's relaxation began in space group Pnma with 8 atoms in the primitive cell, and ended within 0.03 Å of the higher symmetry of space group P6_3/mmc."]}, "run_times": {"this_property": ["r²SCAN single point with electric field gradients, 2 runs (8 atoms, spin-polarised): 1.7 min (1,134 k-points) and 2.1 min (2,240 k-points) on 16 vCPUs (Intel Xeon).", "r²SCAN single point (8 atoms, 540 k-points, spin-polarised): 54 s on 16 vCPUs (Intel Xeon).", "Together these used 74 vCPU-minutes."]}}